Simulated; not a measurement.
{"formula": "Sc4Mo2Sn3C3", "space_group": "C2/c", "property": "band gap", "method": {"name": "HSE06, without phonons or spin–orbit coupling", "program": "dft", "known_error": "In our tests HSE06 closed several narrow gaps, of up to 0.3 eV, and an optical one of 0.75 eV. A zero can also be false where the real crystal has a lower symmetry."}, "structure": {"cell": {"a": 9.816, "b": 5.716, "c": 14.453, "beta": 102.77}, "sites": [["Sc", "8f", 0.1114, 0.0755, 0.0871], ["Sc", "8f", 0.2174, 0.0884, 0.4128], ["Mo", "8f", 0.0657, 0.4108, 0.926], ["Sn", "4e", 0, 0.8856, 0.25], ["Sn", "8f", 0.1547, 0.4304, 0.249], ["C", "4c", 0.25, 0.25, 0], ["C", "8f", 0.0785, 0.2637, 0.5]], "relaxed_in": "r²SCAN", "starting_structure": "a calculated one from the Open Quantum Materials Database"}, "values": {"band_gap_eV": 0.0, "band_gap_with_spin_orbit_eV": null}, "ground_state": {"method": "r²SCAN", "program": "dft", "energy_above_hull_meV_per_atom": 0, "band_gap_eV": 0.0, "band_gap_with_spin_orbit_eV": 0.0, "magnetic_order": "none"}, "notes_on_the_results": {"notes": ["HSE06 with spin–orbit coupling wasn't run, since so plain a metal would have no gap with it either."]}, "run_times": {"this_property": ["HSE06 single point with band energies (24 atoms, 42 k-points, bands at 15 k-points): 71 s on 32 vCPUs (Intel Xeon)."]}}